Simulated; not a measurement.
{"formula": "Y6As2TeSe3", "space_group": "C2/m", "property": "band gap", "method": {"name": "HSE06, without phonons or spin–orbit coupling, but for the values that name the coupling", "program": "dft", "known_error": "In our tests HSE06 closed several narrow gaps, of up to 0.3 eV, and an optical one of 0.75 eV. A zero can also be false where the real crystal has a lower symmetry."}, "notes": ["The calculation keeps the crystal's symmetry, so it could miss a gap that needs orbitals or charges to order, or atoms to pair."], "values": {"band_gap_eV": 0.0, "band_gap_with_spin_orbit_eV": 0.0}, "structure": {"cell": {"a": 17.964, "b": 4.119, "c": 8.264, "beta": 102.87}, "sites": [["Y", "4i", 0.1706, 0, 0.5772], ["Y", "4i", 0.1747, 0, 0.1011], ["Y", "4i", 0.4937, 0, 0.728], ["As", "4i", 0.3327, 0, 0.6656], ["Te", "2a", 0, 0, 0], ["Se", "2c", 0, 0, 0.5], ["Se", "4i", 0.3379, 0, 0.1659]], "relaxed_in": "r²SCAN+rVV10", "starting_structure": "a calculated one from the Alexandria database"}, "ground_state": {"method": "r²SCAN+rVV10", "program": "dft", "energy_above_hull_meV_per_atom": 26, "band_gap_eV": 0.0, "band_gap_with_spin_orbit_eV": 0.0, "magnetic_order": "none"}, "notes_on_the_results": {"notes": ["When HSE06 is made self-consistent with spin–orbit coupling, there is still no gap."]}, "run_times": {"this_property": ["HSE06 single point with band energies (12 atoms, 64 k-points, bands at 14 k-points): 42 s on 16 vCPUs (AMD EPYC).", "r²SCAN+SOC single point with band energies (12 atoms, 96 k-points, with a search for the band edges over many further k-points): 65 s on 16 vCPUs (AMD EPYC).", "HSE06+SOC single point with band energies (12 atoms, 64 k-points, bands at 3 k-points): 4.2 min on 32 vCPUs (AMD EPYC).", "r²SCAN single point (12 atoms, 36 k-points): 8 s on 4 vCPUs (AMD EPYC).", "r²SCAN single point (12 atoms, 288 k-points): 12 s on 16 vCPUs (AMD EPYC).", "r²SCAN single point with band energies (12 atoms, 160 k-points, bands at 225 k-points): 16 s on 16 vCPUs (AMD EPYC).", "Together these used 2.9 vCPU-hours."]}}